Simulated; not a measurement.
{"formula": "La2ScAg2", "space_group": "P4/mbm", "property": "optical response and colour of a metal", "method": {"name": "r²SCAN", "program": "dft", "known_error": "In our tests on 21 metals, its reflectance near 633 nm missed the measured one by 4 percentage points in the median, but by 19 to 28 in copper, TiN and AuAl₂, and in an earlier test by 38 in VN."}, "notes": ["The spectrum is that of independent particles, without local fields or spin–orbit coupling. The free electrons' damping isn't calculated, but taken as 0.1 eV. The transitions between bands are smeared by 0.1 eV, and their lifetimes, which would smooth peaks and dips, are left out.", "A reflectance is a flat surface's at normal incidence, and the colour is that of its mirror reflection in daylight. They and ε are means over polarisations. The film is free-standing and has that mean ε, and the sunlight is AM1.5G. The sphere is far smaller than the wavelength, and a value for a range is a mean over photon energy. The dip is the lowest clear local minimum from 390 to 750 nm, and its place is only rough.", "r²SCAN puts the filled d bands of Ag too high, so any transitions from them begin too low, in a true metal by some tenths of an eV. r²SCAN misplaces the f levels of La, so the transitions from or to them are unreliable.", "The lowest plasmon is taken as the first energy at which ε₁ rises through zero with an ε₂ under 2, or under 5 if that zero is sharp. The strongest peak of energy loss can lie far higher. Over 8 eV ε₁ often grazes zero, so the plasmon can be many eV wide, and another zero could have counted. Its energy hasn't been tested against measurement."], "values": {"unscreened_plasma_energy_of_free_electrons_eV": 2.47, "least_unscreened_plasma_energy_over_polarisations_eV": 2.38, "polarisation_of_plasmon_and_onset": "none, as they are those of the mean ε", "lowest_plasmon_eV": 11.21, "interband_onset_eV": null, "reflectance_percent": {"450 nm": 44, "550 nm": 49, "633 nm": 55, "650 nm": 57}, "permittivity_at_633_nm": {"ε1": -5.0, "ε2": 10}, "dip_in_reflectance": {"wavelength_nm": 430, "reflectance_percent": 42}, "interband_ε2": {"0.5 eV": 102, "0.75 eV": 68, "1 eV": 46, "1.25 eV": 26, "1.5 eV": 16, "2 eV": 10, "3 eV": 9.5, "5 eV": 3.6}, "plasmonic_quality_−ε1/ε2_at_633_nm": 0.48, "colour_CIELAB": {"L*": 76, "a*": 3, "b*": 5, "C*": 6}, "sunlight_absorbed_by_an_opaque_piece_percent": 38, "daylight_through_a_10_nm_film_percent": 40, "width_of_hyperbolic_range_eV": 0.0, "absorption_of_a_small_sphere_in_water_um2_per_um3": {"400 to 700 nm": 26, "700 to 1350 nm": 5.7}, "mean_interband_ε2_from_800_to_2500_nm": 48}, "structure": {"cell": {"a": 8.348, "c": 3.991}, "sites": [["La", "4g", 0.1784, 0.6784, 0], ["Sc", "2b", 0, 0, 0.5], ["Ag", "4h", 0.3769, 0.8769, 0.5]], "relaxed_in": "r²SCAN", "starting_structure": "a calculated one from the Alexandria database"}, "ground_state": {"method": "r²SCAN", "program": "dft", "energy_above_hull_meV_per_atom": 63, "magnetic_order": "none"}, "notes_on_the_results": {"notes": ["The free electrons' plasma energy is 2.47 eV (2.4 across c and 2.6 along c). The mean ε₁ first rises through zero at 0.33 eV, but with an ε₂ of 136 that is too damped to count as a plasmon. The lowest zero that is sharp, or has little loss, is the plasmon at 11.21 eV.", "Up to 8 eV, the mean ε₂ of the transitions between bands has a local peak of 5.2 at 6.1 eV. It is already over 1 at 0.3 eV, the lowest energy that is looked at, so no onset is given. A clear window, in which it stays under 1 just above the plasmon, is looked for only where the plasmon lies under 5 eV.", "Between 0.5 and 5 eV, a small sphere of it in water absorbs with its most prominent peak at 4.44 eV, where its cross-section for each volume is 98 μm² per μm³ and ε is −1.7 + 3.8i for the polarisation that absorbs most. The sphere's plasmon needs ε₁ near −3.5 and a small ε₂.", "From 4.83 eV to 6.19 eV, ε₁ is negative for one polarisation and positive for another, and that is the widest of several such stretches. But to count as hyperbolic it has to be larger in size than ε₂ in both, and no such range is 0.05 eV wide. Within that stretch it comes nearest at 5.98 eV, where ε is 1.1 + 4.8i across c and −1.2 + 5.4i along c."]}, "run_times": {"this_property": ["r²SCAN single point with independent-particle optics (10 atoms, 216 k-points, 208 bands, k·p interpolation between the k-points): 2.0 min on 4 vCPUs (AMD EPYC)."]}}